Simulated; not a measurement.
{"series": "Ni_W in monolayer WS₂", "what_changes": "the biaxial strain", "about": "These values are gathered from the members' own records, and the series may have further members that aren't given here. A pair of members is compared in the methods that have both. The methods disagree on it if two put it in opposite orders, each by more than any stated margin, and it's otherwise too close to tell if one is within that margin. Signs are counted likewise. A percentage is null where the mean size is within the margin. Agreement between methods doesn't show that they're right.", "quantities": [{"quantity": "the neutral defect's formation energy, with every element from its own phase, in eV", "methods_and_checks": ["Plane-wave DFT, of single defects or pairs in free-standing monolayers, in cells of 72 to 252 sites at Γ, with no spin–orbit coupling. Each charge's lowest shape and spin was searched for, and charged cells are corrected to a lone defect. HSE06, r²SCAN+rVV10 and rev-vdW-DF2 are relaxed on their own lattices. The screened hybrid, whose exact exchange follows the sheet's screening, is a single point on HSE06's structure. X_Y is X on a site of Y, v a vacancy, ad an adatom and i an interstitial. The levels missed their lab check, by about 15% of the gap against 12 that were measured on substrates, and ordered those no better than chance. HSE06's type of doping was right in 24 of 26 cases. No formation energy was checked against a measurement."], "members": [{"member": "-2%", "note": "Its reservoir is a metal that HSE06 suits poorly. At the charge 0, r²SCAN+rVV10 has another shape or spin than HSE06, and rev-vdW-DF2 starts from that.", "HSE06": 4.95, "r²SCAN+rVV10": 4.62, "rev-vdW-DF2": 4.53}, {"member": "0%", "note": "Its reservoir is a metal that HSE06 suits poorly. At the charge 0, r²SCAN+rVV10 has another shape or spin than HSE06, and rev-vdW-DF2 starts from that.", "HSE06": 4.77, "r²SCAN+rVV10": 4.44, "rev-vdW-DF2": 4.35}, {"member": "+2%", "note": "Its reservoir is a metal that HSE06 suits poorly.", "HSE06": 4.5, "r²SCAN+rVV10": 4.17, "rev-vdW-DF2": 4.1}, {"member": "+4%", "note": "Its reservoir is a metal that HSE06 suits poorly.", "HSE06": 4.0, "r²SCAN+rVV10": 3.76, "rev-vdW-DF2": 3.82}], "agreement": {"margin": 0.1, "all methods": {"on_each_member's_sign": {"agree": 4, "disagree": 0}, "on_each_pair's_order": {"agree": 6, "disagree": 0}}, "r²SCAN+rVV10 against HSE06": {"on_each_member's_sign": {"agree": 4, "disagree": 0}, "on_each_pair's_order": {"agree": 6, "disagree": 0}, "mean_difference": -0.307, "mean_absolute_difference_as_percent_of_the_mean_size": 6.8, "mean_absolute_difference_in_changes_between_members_as_percent_of_their_mean_size": 8.7}, "rev-vdW-DF2 against HSE06": {"on_each_member's_sign": {"agree": 4, "disagree": 0}, "on_each_pair's_order": {"agree": 6, "disagree": 0}, "mean_difference": -0.355, "mean_absolute_difference_as_percent_of_the_mean_size": 7.8, "mean_absolute_difference_in_changes_between_members_as_percent_of_their_mean_size": 23.7}}}, {"quantity": "the (+1/0) level, in eV above the middle of each method's own gap", "methods_and_checks": ["Plane-wave DFT, of single defects or pairs in free-standing monolayers, in cells of 72 to 252 sites at Γ, with no spin–orbit coupling. Each charge's lowest shape and spin was searched for, and charged cells are corrected to a lone defect. HSE06, r²SCAN+rVV10 and rev-vdW-DF2 are relaxed on their own lattices. The screened hybrid, whose exact exchange follows the sheet's screening, is a single point on HSE06's structure. X_Y is X on a site of Y, v a vacancy, ad an adatom and i an interstitial. The levels missed their lab check, by about 15% of the gap against 12 that were measured on substrates, and ordered those no better than chance. HSE06's type of doping was right in 24 of 26 cases. No formation energy was checked against a measurement."], "members": [{"member": "-2%", "note": "HSE06's gap is 2.55 eV. At the charge +1, r²SCAN+rVV10 has another shape or spin than HSE06, and rev-vdW-DF2 starts from that. At the charge 0, r²SCAN+rVV10 has another shape or spin than HSE06, and rev-vdW-DF2 starts from that.", "HSE06": -0.92, "screened hybrid": -0.88, "r²SCAN+rVV10": -0.83, "rev-vdW-DF2": -0.77}, {"member": "0%", "note": "HSE06's gap is 2.36 eV. At the charge +1, r²SCAN+rVV10 has another shape or spin than HSE06, and rev-vdW-DF2 starts from that. At the charge 0, r²SCAN+rVV10 has another shape or spin than HSE06, and rev-vdW-DF2 starts from that.", "HSE06": -0.84, "screened hybrid": -0.8, "r²SCAN+rVV10": -0.77, "rev-vdW-DF2": -0.79}, {"member": "+2%", "note": "HSE06's gap is 1.87 eV.", "HSE06": -0.76, "screened hybrid": -0.74, "r²SCAN+rVV10": -0.74, "rev-vdW-DF2": -0.74}, {"member": "+4%", "note": "HSE06's gap is 1.38 eV. At the charge +1, r²SCAN+rVV10 has another shape or spin than HSE06, and rev-vdW-DF2 starts from that.", "HSE06": -0.79, "screened hybrid": -0.76, "r²SCAN+rVV10": -0.77, "rev-vdW-DF2": -0.68}], "agreement": {"margin": 0.1, "all methods": {"on_each_member's_sign": {"agree": 4, "disagree": 0}, "on_each_pair's_order": {"agree": 0, "disagree": 0, "too_close_to_tell": 6}}, "screened hybrid against HSE06": {"on_each_member's_sign": {"agree": 4, "disagree": 0}, "on_each_pair's_order": {"agree": 2, "disagree": 0, "too_close_to_tell": 4}, "mean_difference": 0.0325, "mean_absolute_difference_as_percent_of_the_mean_size": 3.9, "mean_absolute_difference_in_changes_between_members_as_percent_of_their_mean_size": null}, "r²SCAN+rVV10 against HSE06": {"on_each_member's_sign": {"agree": 4, "disagree": 0}, "on_each_pair's_order": {"agree": 0, "disagree": 0, "too_close_to_tell": 6}, "mean_difference": 0.05, "mean_absolute_difference_as_percent_of_the_mean_size": 6.0, "mean_absolute_difference_in_changes_between_members_as_percent_of_their_mean_size": null}, "rev-vdW-DF2 against HSE06": {"on_each_member's_sign": {"agree": 4, "disagree": 0}, "on_each_pair's_order": {"agree": 0, "disagree": 0, "too_close_to_tell": 6}, "mean_difference": 0.0825, "mean_absolute_difference_as_percent_of_the_mean_size": 10.0, "mean_absolute_difference_in_changes_between_members_as_percent_of_their_mean_size": null}}}, {"quantity": "the (0/-1) level, in eV above the middle of each method's own gap", "methods_and_checks": ["Plane-wave DFT, of single defects or pairs in free-standing monolayers, in cells of 72 to 252 sites at Γ, with no spin–orbit coupling. Each charge's lowest shape and spin was searched for, and charged cells are corrected to a lone defect. HSE06, r²SCAN+rVV10 and rev-vdW-DF2 are relaxed on their own lattices. The screened hybrid, whose exact exchange follows the sheet's screening, is a single point on HSE06's structure. X_Y is X on a site of Y, v a vacancy, ad an adatom and i an interstitial. The levels missed their lab check, by about 15% of the gap against 12 that were measured on substrates, and ordered those no better than chance. HSE06's type of doping was right in 24 of 26 cases. No formation energy was checked against a measurement."], "members": [{"member": "-2%", "note": "HSE06's gap is 2.55 eV. At the charge 0, r²SCAN+rVV10 has another shape or spin than HSE06, and rev-vdW-DF2 starts from that.", "HSE06": 0.09, "screened hybrid": 0.13, "r²SCAN+rVV10": 0.27, "rev-vdW-DF2": 0.56}, {"member": "0%", "note": "HSE06's gap is 2.36 eV. At the charge 0, r²SCAN+rVV10 has another shape or spin than HSE06, and rev-vdW-DF2 starts from that. At the charge -1, r²SCAN+rVV10 has another shape or spin than HSE06, and rev-vdW-DF2 starts from that.", "HSE06": 0.16, "screened hybrid": 0.2, "r²SCAN+rVV10": 0.37, "rev-vdW-DF2": 0.35}, {"member": "+2%", "note": "HSE06's gap is 1.87 eV. At the charge -1, r²SCAN+rVV10 has another shape or spin than HSE06, and rev-vdW-DF2 starts from that.", "HSE06": 0.17, "screened hybrid": 0.37, "r²SCAN+rVV10": 0.31, "rev-vdW-DF2": 0.38}, {"member": "+4%", "note": "HSE06's gap is 1.38 eV. At the charge -1, r²SCAN+rVV10 has another shape or spin than HSE06, and rev-vdW-DF2 starts from that.", "HSE06": 0.17, "screened hybrid": 0.35, "r²SCAN+rVV10": 0.19, "rev-vdW-DF2": 0.18}], "agreement": {"margin": 0.1, "all methods": {"on_each_member's_sign": {"agree": 3, "disagree": 0, "too_close_to_tell": 1}, "on_each_pair's_order": {"agree": 0, "disagree": 3, "too_close_to_tell": 3}}, "screened hybrid against HSE06": {"on_each_member's_sign": {"agree": 3, "disagree": 0, "too_close_to_tell": 1}, "on_each_pair's_order": {"agree": 0, "disagree": 0, "too_close_to_tell": 6}, "mean_difference": 0.115, "mean_absolute_difference_as_percent_of_the_mean_size": 78.0, "mean_absolute_difference_in_changes_between_members_as_percent_of_their_mean_size": null}, "r²SCAN+rVV10 against HSE06": {"on_each_member's_sign": {"agree": 3, "disagree": 0, "too_close_to_tell": 1}, "on_each_pair's_order": {"agree": 0, "disagree": 0, "too_close_to_tell": 6}, "mean_difference": 0.138, "mean_absolute_difference_as_percent_of_the_mean_size": 93.2, "mean_absolute_difference_in_changes_between_members_as_percent_of_their_mean_size": null}, "rev-vdW-DF2 against HSE06": {"on_each_member's_sign": {"agree": 3, "disagree": 0, "too_close_to_tell": 1}, "on_each_pair's_order": {"agree": 0, "disagree": 0, "too_close_to_tell": 6}, "mean_difference": 0.22, "mean_absolute_difference_as_percent_of_the_mean_size": 149.2, "mean_absolute_difference_in_changes_between_members_as_percent_of_their_mean_size": null}}}]}